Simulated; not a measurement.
{"formula": "CaLaY2Sb4", "space_group": "P2/m", "property": "optical response and colour of a metal", "method": {"name": "r²SCAN+rVV10", "program": "dft", "known_error": "In our tests on 21 metals, its reflectance near 633 nm missed the measured one by 4 percentage points in the median, but by 19 to 28 in copper, TiN and AuAl₂, and in an earlier test by 38 in VN."}, "notes": ["The spectrum is that of independent particles, without local fields or spin–orbit coupling. The free electrons' damping isn't calculated, but taken as 0.1 eV. The transitions between bands are smeared by 0.1 eV, and their lifetimes, which would smooth peaks and dips, are left out.", "A reflectance is a flat surface's at normal incidence, and the colour is that of its mirror reflection in daylight. They and ε are means over polarisations. The film is free-standing and has that mean ε, and the sunlight is AM1.5G. The sphere is far smaller than the wavelength, and a value for a range is a mean over photon energy. The dip is the lowest clear local minimum from 390 to 750 nm, and its place is only rough.", "r²SCAN+rVV10 misplaces the f levels of La, so the transitions from or to them are unreliable.", "The lowest plasmon is taken as the first energy at which ε₁ rises through zero with an ε₂ under 2, or under 5 if that zero is sharp. The strongest peak of energy loss can lie far higher. Over 8 eV ε₁ often grazes zero, so the plasmon can be many eV wide, and another zero could have counted. Its energy hasn't been tested against measurement."], "structure": {"cell": {"a": 7.671, "b": 4.452, "c": 7.828, "beta": 109.27}, "sites": [["Ca", "1a", 0, 0, 0], ["La", "1e", 0.5, 0.5, 0], ["Y", "1f", 0, 0.5, 0.5], ["Y", "1g", 0.5, 0, 0.5], ["Sb", "2m", 0.2436, 0, 0.7369], ["Sb", "2n", 0.2528, 0.5, 0.2625]], "relaxed_in": "r²SCAN+rVV10", "starting_structure": "a calculated one from the Alexandria database"}, "values": {"unscreened_plasma_energy_of_free_electrons_eV": 2.69, "least_unscreened_plasma_energy_over_polarisations_eV": 2.39, "polarisation_of_plasmon_and_onset": "in the direction in which the crystal conducts best", "lowest_plasmon_eV": 14.27, "interband_onset_eV": null, "reflectance_percent": {"450 nm": 29, "550 nm": 32, "633 nm": 31, "650 nm": 31}, "permittivity_at_633_nm": {"ε1": 4.9, "ε2": 7.6}, "dip_in_reflectance": {"wavelength_nm": 460, "reflectance_percent": 28}, "interband_ε2": {"0.5 eV": 14, "0.75 eV": 20, "1 eV": 14, "1.25 eV": 12, "1.5 eV": 9.1, "2 eV": 7.4, "3 eV": 7.4, "5 eV": 8.9}, "colour_CIELAB": {"L*": 63, "a*": -2, "b*": 3, "C*": 3}, "sunlight_absorbed_by_an_opaque_piece_percent": 63, "daylight_through_a_10_nm_film_percent": 48, "width_of_hyperbolic_range_eV": 0.0, "absorption_of_a_small_sphere_in_water_um2_per_um3": {"400 to 700 nm": 14, "700 to 1350 nm": 9.7}, "mean_interband_ε2_from_800_to_2500_nm": 15}, "ground_state": {"method": "r²SCAN+rVV10", "program": "dft", "energy_above_hull_meV_per_atom": 52, "magnetic_order": "none"}, "notes_on_the_results": {"notes": ["The free electrons' plasma energy is 2.69 eV (2.8 at 8° from a, 2.8 along b and 2.4 nearly perpendicular to the ab plane). The plasmon is given for light polarised in the direction in which the crystal conducts best. That polarisation's ε₁ first rises through zero at 0.52 eV, but with an ε₂ of 19 that is too damped to count as a plasmon. The lowest zero that is sharp, or has little loss, is the plasmon at 14.27 eV.", "Up to 8 eV, the mean ε₂ of the transitions between bands has local peaks of 24 at 0.7 eV and 11 at 3.8 eV. For light polarised in the direction in which the crystal conducts best, the ε₂ of the transitions between bands is already over 1 at 0.3 eV, the lowest energy that is looked at, so no onset is given. A clear window, in which it stays under 1 just above the plasmon, is looked for only where the plasmon lies under 5 eV.", "The absorption of a small sphere of it in water has no strong, clear peak between 0.5 and 5 eV, but rises to 52 μm² per μm³ by 5 eV. The sphere's plasmon needs ε₁ near −3.5 and a small ε₂.", "From 4.70 eV to 5.08 eV, ε₁ is negative for one polarisation and positive for another, and that is the widest of several such stretches. But to count as hyperbolic it has to be larger in size than ε₂ in both, and no such range is 0.05 eV wide. Within that stretch it comes nearest at 5.01 eV, where ε is −0.33 + 7.9i at 32° from a and 0.44 + 9.7i at 52° from c."]}, "run_times": {"this_property": ["r²SCAN+rVV10 single point with independent-particle optics (8 atoms, 240 k-points, 120-point k-mesh for the optics, 147 bands, k·p interpolation between the k-points): 32 s on 16 vCPUs (AMD EPYC)."]}}